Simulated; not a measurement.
{"formula": "Tl3ScS3", "space_group": "P2_1/m", "property": "relaxed structure and formation energy", "method": {"name": "r²SCAN+rVV10", "program": "our DFT code"}, "notes": ["A learned potential took the relaxation's first steps, and DFT finished it. No distortion of lower symmetry was looked for, except any that an order of spins or orbitals brings, so the crystal may be unstable against one.", "The values with spin–orbit coupling rest on a further run, with no atom moved. All the others leave it out. In our tests on six compounds, our DFT code and VASP differed by 0.01 eV per atom on average in the coupling's effect on the formation energy.", "The hull is built from a list of measured and predicted phases of these elements, in the same method. Most of those were relaxed by a learned potential and then loosely by DFT, which in a few left the potential's cell as it was.", "In our tests the cohesive energies of 22 transition metals missed by 0.4 eV per atom on average, and a compound carries its elements' errors in proportion.", "Without spin–orbit coupling, which lowers free atoms of Tl, Pb, Bi and Po, the cohesive energy is too high.", "A label such as Tl1 counts that element's sites, in the structure's order.", "Our list of phases has no other structure of this formula, so none was compared.", "Without spin–orbit coupling, a narrow gap in r²SCAN+rVV10 of a compound of Sb, Te, Hg or Tl can be too wide as well as too narrow."], "values": {"formation_energy_eV_per_atom": -1.105, "energy_above_hull_meV_per_atom": 0, "cohesive_energy_eV_per_atom": 4.03, "band_gap_eV": 0.89, "gap_is_direct": false, "least_direct_gap_eV": 1.74, "density_g_per_cm3": 6.85, "volume_Å3_per_atom": 26.1, "magnetic_order": "none", "formation_energy_with_spin_orbit_eV_per_atom": -1.052, "band_gap_with_spin_orbit_eV": 0.79, "least_direct_gap_with_spin_orbit_eV": 1.54, "dimensions_of_bonding": 3, "is_polar": false, "nearest_neighbours_Å": {"Sc–S": 2.58, "Tl–S": 2.87}, "neighbours": {"Tl1": "5 S (1 at 2.88, 2 at 3.12 and 2 at 3.17 Å)", "Tl2": "3 S (2 at 2.87 and 1 at 2.92 Å) [TlS₃ trigonal pyramid]", "Tl3": "4 S (2 at 2.87, 1 at 3.03 and 1 at 3.22 Å) [TlS₄, all to one side, with angles of 77, 84, 88 and 160°]", "Sc": "6 S (1 at 2.58, 1 at 2.59 and 4 at 2.61 Å) [ScS₆ octahedron, angles 85 to 95°]", "S1": "2 Sc at 2.61 Å (95° apart) and 4 Tl (1 at 2.88, 1 at 2.92 and 2 at 3.17 Å)", "S2": "3 Sc (1 at 2.58 and 2 at 2.61 Å) and 3 Tl (1 at 3.03 and 2 at 3.12 Å)", "S3": "1 Sc at 2.59 Å and 5 Tl (4 at 2.87 and 1 at 3.22 Å)"}, "shortest_distances_of_other_pairs_Å": {"Tl–Tl": 3.76, "Sc–Sc": 3.81, "Tl–Sc": 3.99}, "lowest_mixture_of_other_formulas": [{"formula": "TlScS2", "space_group": "P6_3/mmc", "share_of_atoms": 0.571, "formation_energy_eV_per_atom": -1.608, "structure_is_from": "the Materials Project"}, {"formula": "Tl2S", "space_group": "P3", "share_of_atoms": 0.429, "formation_energy_eV_per_atom": -0.418, "structure_is_from": "the Materials Project"}], "energy_above_that_mixture_meV_per_atom": -7}, "structure": {"cell": {"a": 8.428, "b": 3.839, "c": 11.313, "beta": 93.29}, "sites": [["Tl", "2e", 0.1118, 0.25, 0.3533], ["Tl", "2e", 0.1576, 0.25, 0.8624], ["Tl", "2e", 0.6603, 0.25, 0.8786], ["Sc", "2e", 0.6112, 0.25, 0.3851], ["S", "2e", 0.1785, 0.25, 0.6055], ["S", "2e", 0.5981, 0.25, 0.6125], ["S", "2e", 0.5911, 0.25, 0.156]], "relaxed_in": "r²SCAN+rVV10", "before_relaxation": {"source": "a calculated one from the Alexandria database", "space_group": "P2_1/m", "cell": {"a": 8.592, "b": 3.898, "c": 11.563, "beta": 92}, "sites": [["Tl", "2e", 0.1171, 0.25, 0.361], ["Tl", "2e", 0.1559, 0.25, 0.8597], ["Tl", "2e", 0.6481, 0.25, 0.8736], ["Sc", "2e", 0.6117, 0.25, 0.3857], ["S", "2e", 0.182, 0.25, 0.608], ["S", "2e", 0.5942, 0.25, 0.6098], ["S", "2e", 0.5973, 0.25, 0.1599]]}}, "notes_on_the_results": {"notes": ["Through its 5 S, Tl1 shares edges with 4 Tl and 4 Sc, and corners with 5 Tl (Tl–S–Tl 76 to 165°) and 4 Sc. Through its 3 S, Tl2 shares edges with 1 Tl and 2 Sc, and corners with 9 Tl (Tl–S–Tl 76 to 168°). Through its 4 S, Tl3 shares edges with 3 Tl and 2 Sc, and corners with 8 Tl (Tl–S–Tl 76 to 168°) and 2 Sc. Through its 6 S, Sc shares edges with 8 Tl and 4 Sc, and corners with 6 Tl.", "The formation energy is relative to hcp Tl, hcp Sc (ferromagnetic in r²SCAN+rVV10, unlike the real metal; the moments lower that metal by about 40 meV per Sc atom) and orthorhombic S₈.", "No moments survive from a start with parallel spins.", "The band gap is indirect, from the zone-boundary point k = (0.5, 0, −0.5) to a point near k = (0, 0.47, 0). The least direct gap lies at the zone-boundary point k = (0.5, 0, −0.5). Here k is in the reciprocal axes of the conventional cell."], "on_the_method": {"known_error": "On compounds with a large volume per atom in our tests, it missed measured formation enthalpies by 0.06 eV per atom and volumes by 1.7% on average. Its competing phases and elements may have used any of our builds. Put on one zero, their energies agreed within 0.13 meV per atom in nine of ten, but about one magnetic run in fifty ended in another state."}}, "run_times": {"relaxation_and_ground_state": ["The learned potential PET-MAD, first guess at the structure, which DFT may not use (14 atoms): 15 s on 4 vCPUs (AMD EPYC).", "Our DFT code, r²SCAN+rVV10 single point, 2 runs (14 atoms): 15 s (16 k-points) and 22 s (24 k-points, spin-polarised) on 4 vCPUs (Intel Xeon).", "Our DFT code, r²SCAN+rVV10 relaxation, 2 runs (14 atoms): 8 s (24 k-points, 7 steps) and 13 s (120 k-points, 4 steps) on 16 vCPUs (AMD EPYC).", "Our DFT code, r²SCAN+rVV10 single point with band energies, 2 runs (14 atoms, 24 k-points): 8 s (bands at 70 k-points) and 8 s (bands at 34 k-points) on 16 vCPUs (AMD EPYC).", "Our DFT code, r²SCAN+rVV10 single point with band energies, 3 runs (14 atoms, 24 k-points): from 12 s (bands at 8 k-points) to 16 s (bands at 19 k-points) on 4 vCPUs, summing to 40 s.", "Our DFT code, r²SCAN+rVV10+SOC single point with band energies (14 atoms, 16 k-points, bands at 12 k-points): 11 s on 16 vCPUs (AMD EPYC).", "Together these used 19 vCPU-minutes."]}}